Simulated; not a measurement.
{"formula": "CdTe", "space_group": "P6_422", "property": "electric field gradients and quadrupole couplings", "method": {"name": "r²SCAN+rVV10", "program": "dft", "known_error": "In our tests on 74 crystals, 83 quadrupole couplings of various elements lay typically 10% from the measured ones, and within 25% four times in five, though small ones can be far off."}, "notes": ["The gradients are for atoms at rest. Vzz is the tensor's principal value of largest size.", "Spin–orbit coupling is left out, which can move the gradients at and beside Te. In our tests it moved some heavy elements' by next to nothing, and Bi's in Bi₂Se₃ by over half.", "The remaining notes are on the crystal's structure and ground state.", "A real form can lie above another if it is made at high pressure or temperature. DFT can also misrank two forms, as r²SCAN puts rutile above anatase, and hcp Co above bcc.", "Without spin–orbit coupling, a narrow gap in r²SCAN+rVV10 of a compound of Sb, Te, Hg or Tl can be too wide as well as too narrow."], "structure": {"cell": {"a": 4.526, "c": 10.426}, "sites": [["Cd", "3c", 0.5, 0, 0], ["Te", "3d", 0.5, 0, 0.5]], "relaxed_in": "r²SCAN+rVV10", "starting_structure": "a calculated one from the Materials Project"}, "values": {"sites": {"Cd": {"Vzz_1e21_V_per_m2": 7.88, "asymmetry": 0.38, "Vzz_axis": "at right angles to c"}, "Te": {"Vzz_1e21_V_per_m2": -12.1, "asymmetry": 0.62}}}, "ground_state": {"method": "r²SCAN+rVV10", "program": "dft", "energy_above_hull_meV_per_atom": 72, "magnetic_order": "none"}, "notes_on_the_results": {"notes": ["The remaining notes are on the crystal's structure and ground state.", "The crystal's relaxation began in space group P3_121 with 6 atoms in the primitive cell, and ended within 0.03 Å of the higher symmetry of space group P6_422.", "The crystal lies 72 meV per atom above another structure of this formula, a measured one (COD 9008840) in space group F-43m."]}, "run_times": {"this_property": ["r²SCAN+rVV10 single point with electric field gradients (6 atoms, 243 k-points): 7 s on 4 vCPUs (AMD EPYC)."]}}